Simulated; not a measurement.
{"formula": "MgAlB14", "space_group": "Imma", "property": "band gap", "method": {"name": "HSE06, without phonons or spin–orbit coupling", "program": "dft", "known_error": "In our tests HSE06 closed several narrow gaps, of up to 0.3 eV, and an optical one of 0.75 eV. A zero can also be false where the real crystal has a lower symmetry."}, "values": {"band_gap_eV": 0.0}, "structure": {"cell": {"a": 5.9, "b": 10.323, "c": 8.099}, "sites": [["Mg", "4e", 0, 0.25, 0.6519], ["Al", "4c", 0.25, 0.25, 0.25], ["B", "8h", 0, 0.0877, 0.1711], ["B", "8h", 0, 0.1491, 0.3827], ["B", "8h", 0, 0.1669, 0.9679], ["B", "16j", 0.1604, 0.0631, 0.8364], ["B", "16j", 0.2461, 0.0808, 0.0465]], "relaxed_in": "r²SCAN", "starting_structure": "a calculated one from the Alexandria database"}, "ground_state": {"method": "r²SCAN", "program": "dft", "energy_above_hull_meV_per_atom": 28, "band_gap_eV": 0.0, "magnetic_order": "none"}, "notes_on_the_results": {"notes": ["The remaining notes are on the crystal's structure and ground state.", "The ground state's Fermi level lies about 1.4 eV above a gap of about 1.0 eV, with 2 electrons between them for every 32 atoms."]}, "run_times": {"this_property": ["HSE06 single point with band energies (32 atoms, 75 k-points, bands at 10 k-points): 5.1 min on 16 vCPUs (AMD EPYC)."]}}